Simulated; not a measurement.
{"formula": "C12H12Br2CdN2", "space_group": "C2/c", "property": "band gap under pressure", "method": {"name": "r²SCAN+rVV10, from cells of slightly less and more volume with the shape and atoms relaxed, at 0 K", "program": "dft", "known_error": "In our tests of r²SCAN on nine mostly stiff crystals without moments, the gap's dE/d ln V was on average 1.0 eV from the measured one and its dE/dP 7 meV per GPa, though a soft crystal's error per GPa can be many times that."}, "notes": ["Its molecules, chains or layers are only weakly bound to one another, so the modulus, and any slope per GPa, is rough.", "The remaining notes are on the crystal's structure and ground state.", "The gap in r²SCAN+rVV10 is typically 20 to 30% too narrow, by our tests."], "caution": "Some of these results are doubtful; see the notes after them.", "values": {"gap_slope_with_pressure_meV_per_GPa": -210, "gap_slope_with_log_volume_eV": 2.82, "least_direct_gap_slope_with_log_volume_eV": 2.82, "hydrostatic_bulk_modulus_GPa": 13.4}, "structure": {"cell": {"a": 19.199, "b": 9.57, "c": 7.3, "beta": 103.14}, "sites": [["N", "8f", 0.0632, 0.2157, 0.38], ["H", "8f", 0.0484, 0.1334, 0.837], ["H", "8f", 0.146, 0.3256, 0.5443], ["H", "8f", 0.1647, 0.1219, 0.0545], ["H", "8f", 0.2404, 0.0733, 0.8323], ["H", "8f", 0.2425, 0.2755, 0.2885], ["H", "8f", 0.2196, 0.4428, 0.3594], ["Cd", "4e", 0, 0.4162, 0.25], ["C", "8f", 0.0349, 0.0916, 0.3183], ["C", "8f", 0.0709, 0.032, 0.882], ["C", "8f", 0.1271, 0.2214, 0.4991], ["C", "8f", 0.1371, 0.0253, 0.0051], ["C", "8f", 0.1678, 0.1038, 0.5645], ["C", "8f", 0.24, 0.1159, 0.6932], ["Br", "8f", 0.0876, 0.4041, 0.9765]], "relaxed_in": "r²SCAN+rVV10", "starting_structure": "a measured one from the Crystallography Open Database"}, "ground_state": {"method": "r²SCAN+rVV10", "program": "dft", "energy_above_hull_meV_per_atom": 150, "band_gap_eV": 2.8, "magnetic_order": "none"}, "notes_on_the_results": {"notes": ["With 2% less and more volume (steps of 0.02 in ln V), and the shape and atoms relaxed, the pressure changes by +0.29 and −0.25 GPa, which is a bulk modulus of 13.4 GPa. Each 1% of volume changes a by 0.54%, b by 0.17% and c by 0.37%, and the angles too.", "The r²SCAN+rVV10 gap changes by −58 meV when squeezed and by +55 meV when stretched, so dE/d ln V is 2.82 eV and dE/dP is −210.5 meV per GPa.", "The gap stays direct, so the least direct gap has nearly the same slope.", "Its elastic constants didn't settle whether the structure is mechanically stable, and these results are for it with its symmetry kept."]}, "run_times": {"this_property": ["r²SCAN+rVV10 relaxation in a fixed cell, 9 runs (58 atoms, 60 k-points): from 20 s (1 step) to 83 s (9 steps) on 16 vCPUs (AMD EPYC), summing to 7.6 min.", "r²SCAN+rVV10 single point with band energies, 3 runs (58 atoms): from 13 s (24 k-points, bands at 25 k-points) to 16 s (16 k-points, bands at 26 k-points) on 16 vCPUs (AMD EPYC), summing to 43 s.", "Together these used 2.2 vCPU-hours."]}}